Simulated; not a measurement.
{"formula": "MoB2", "space_group": "R-3m", "property": "dilute substitutional solute", "of": {"solute": "Ag"}, "method": {"name": "r²SCAN supercell, relaxed in a fixed cell and corrected for its strain", "program": "dft", "known_error": "In pure non-magnetic metals, plain r²SCAN missed 22 measured heats of solution by 0.13 eV on average and up to 0.5, 32 changes of volume by 0.6 Å³ and up to 3.8, with transition metals' the worst, and 18 bindings with a vacancy by 0.07 eV and up to 0.2, and all three heats at saturation were 0.3 to 0.7 eV too high; no compound was checked."}, "notes": ["One atom of Ag took the place of one of Mo or B in a supercell of 96 atoms that repeats every 9.8 Å, and the atoms were relaxed in the fixed cell. Each of three unlike sites was calculated.", "An element's sites are numbered in the order in which the structure lists them."], "structure": {"cell": {"a": 3.014, "c": 20.861}, "sites": [["Mo", "6c", 0, 0, 0.0755], ["B", "6c", 0, 0, 0.1816], ["B", "6c", 0, 0, 0.3322]], "relaxed_in": "r²SCAN", "starting_structure": "a calculated one from the Materials Project"}, "values": {"replaces": "Mo", "heat_of_solution_from_its_element_eV": 2.66, "chemical_potential_of_the_replaced_atom_for_that_heat_from_its_element_eV": -1.35, "heat_of_solution_at_saturation_eV": 2.66, "change_of_volume_Å3_per_solute_atom": 3.6}, "ground_state": {"method": "r²SCAN", "program": "dft", "energy_above_hull_meV_per_atom": 0, "magnetic_order": "none"}, "notes_on_the_results": {"notes": ["Its heat of solution on Mo is 2.66 eV, counted from fcc Ag (space group Fm-3m). That is for the growth of the host that favours the solute most, with a chemical potential, counted from the element at 0 K, of −1.35 eV for Mo, in equilibrium with elemental B. The heat would be 4.77 eV on B1 and 7.54 eV on B2, in the growth that favours each. So those differences needn't be site preferences. The Ag prefers the site of Mo to that of B1 by 2.41 eV where the host is grown poorest in Mo, and the site of Mo to that of B1 by 1.52 eV where it is poorest in B. None of the compounds of Ag that were calculated would form first in that growth, so the heat at saturation is the same. The higher the heat at saturation, the less dissolves.", "With the Ag on Mo, relaxing moves the nearest atoms: 10 B by between 0.01 Å inwards and 0.19 Å outwards. The Ag ends 0.28 Å off the site, and as nearest neighbours has 10 B at 2.13 to 2.55 Å. By the cell's stress and the host's bulk modulus, each atom of Ag would swell the crystal by 3.6 Å³, or 39% of a mean atom's volume. The Ag has next to no moment.", "On B1 the Ag would change the volume by +12.9 Å³, and has 3 B at 2.13 Å and 4 Mo at 2.44 to 2.54 Å. On B2 it would change the volume by +17.5 Å³, and has 3 B at 1.97 Å.", "No site between the atoms was calculated. Each cell was relaxed again after the Ag had been pushed 0.3 Å off its place, so that no symmetry could hold it. That gained no more than 0.02 eV. A lower form may still have been missed. Zero-point motion and the entropy of vibrations are left out."]}, "run_times": {"this_property": ["Choice of a supercell: 3 s on 16 vCPUs (AMD EPYC).", "r²SCAN single point, 9 runs: from 17 s (6 atoms, 2,800 k-points) to 1.7 min (96 atoms, 175 k-points) on 16 vCPUs (AMD EPYC), summing to 8.0 min.", "r²SCAN relaxation in a fixed cell, 9 runs (96 atoms, 3×3×3 k-mesh): from 31 s (4 steps) to 1.9 min (6 steps) on 16 vCPUs (AMD EPYC), summing to 9.3 min.", "Together these used 4.6 vCPU-hours.", "Its runs, timed or not, include those on the perfect crystal, but not any shared ones behind its elements' energies and its competing phases."]}}